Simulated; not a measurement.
{"formula": "Sn4PTe2Se", "space_group": "P2/m", "property": "Bader charges", "method": {"name": "r²SCAN+rVV10, with Bader's analysis of the density", "program": "our DFT code", "known_error": "In our tests on over 100 crystals, our DFT code's and VASP's mean charges of an element differed by 0.01 e in the median, and by about 0.3 e at most, in perchlorates, where our DFT code's match a calculation with all the electrons."}, "notes": ["A Bader charge is not an oxidation state: in a salt it's usually smaller, and in an alloy it also counts how the atoms share the space.", "Our own script averages the atoms' charges, and gives any maximum of the density on a bond between two like atoms of a non-metal or metalloid to those atoms.", "Electrons between the atoms, as in an electride, count as an atom's unless the density has a maximum there.", "The values leave out spin–orbit coupling."], "structure": {"cell": {"a": 7.396, "b": 4.215, "c": 7.439, "beta": 109.1}, "sites": [["Sn", "2m", 0.2475, 0, 0.7735], ["Sn", "2n", 0.2297, 0.5, 0.2208], ["P", "1a", 0, 0, 0], ["Te", "1f", 0, 0.5, 0.5], ["Te", "1g", 0.5, 0, 0.5], ["Se", "1e", 0.5, 0.5, 0]], "relaxed_in": "r²SCAN+rVV10", "starting_structure": "a calculated one from the Alexandria database"}, "values": {"mean_charges_e": {"Sn": 0.78, "P": -0.96, "Te": -0.65, "Se": -0.87}, "mean_basin_volumes_Å3": {"Sn": 23.5, "P": 26.2, "Te": 35.2, "Se": 28.6}}, "ground_state": {"method": "r²SCAN+rVV10", "program": "our DFT code", "energy_above_hull_meV_per_atom": 63, "magnetic_order": "none"}, "run_times": {"this_property": ["Our DFT code, r²SCAN+rVV10 single point with Bader charges (8 atoms, 384 k-points): 18 s on 16 vCPUs (Intel Xeon)."]}}